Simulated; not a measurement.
{"material": "amorphous Mg₀.₆Al₀.₄O₀.₈₇N₀.₂₂ on 4H-SiC", "family": "amorphous insulators on GaN and silicon carbide", "design": {"channel": "4H-SiC", "host": "Mg", "guest": "Al", "share": 0.4, "nitrogen": 0.2}, "what": "one periodic stack of amorphous Mg₀.₆Al₀.₄O₀.₈₇N₀.₂₂ and 4H-SiC(0001), with two interfaces", "formula": "Al24Mg36C120H24N16O60Si120", "method": "Quenched from the melt with the learned potential PET-MAD, and partly relaxed in r²SCAN with the channel's inner planes held. The barriers use this stack's line-up, HSE06 edges for the channel, and dielectric-dependent PBE0 edges for the vibrating glass. The channel is two mirrored halves, whose backs are capped with hydrogen and face each other across a gap.", "check_against_measurements": {"summary": "Barriers for holes were compared with 18 photoemission values from three groups, mostly of simple oxides on GaN. A change of insulator within one group's values was 0.63 eV off, against 1.03 eV for predicting no change, but among the metal oxides alone it was hardly better than predicting no change. Barriers for electrons failed the same check (1.6 eV off, no better than no change), and oxynitrides, the interface's own dipole and the other properties are unchecked.", "properties": {"barrier for holes": {"bar": "missed, with an error in a change of 0.63 eV, where 0.5 was allowed and predicting no change gives 1.03", "least_change_taken_as_resolved": "0.65 eV"}}, "failed": {"barrier for electrons": "an error in a change of 1.63 eV, against a bar of 0.50 and 1.60 for predicting no change"}}, "known_limit": "Against 12 measured cases on GaN and SiC, ten of this method's conduction edges were within about 0.8 eV, as often high as low. MgO's was about 3 eV too low, and that of an oxide of Al and Ti 1.5 eV too high. So a change in the barrier for electrons between insulators was no better than predicting none.", "caveats": ["By our own rule, a cell is partly crystallised if its cations' strongest Bragg peak is over half a perfect crystal's. Glassy ones have 0.15 to 0.4 of it, and some lie between.", "The hybrid's gaps of these glasses can miss those of real films by about 2 eV either way. Silica's is 9.9 eV against a measured 8.9 (Afanas'ev and Stesmans, 2000), and MgO's barriers on GaN are 2.3 eV for holes and 0.1 for electrons, against a measured 1.2 and 2.8 (Supardan and colleagues, 2019)."], "why_null": "On GaN, this method put the conduction edge about 3 eV too low for MgO, and 1.5 eV too high for an oxide of Al and Ti, so it gives no barrier for electrons for insulators like those.", "quench_ps": 14.1, "partly_crystallised": false, "strongest_bragg_peak_of_the_cations": 0.413, "barriers_ev": {"electrons": null, "holes": 1.41}, "r2scan_gap_at_one_k_point_ev": 2.429, "largest_force_left_ev_angstrom": 0.075, "structure_from_learned_potential": {"lattice_angstrom": [[9.228, 5.328, 0.0], [-9.228, 5.328, 0.0], [0.0, 0.0, 45.446]], "sites_fractional": [["Si", 0.0035, 0.5032, 0.6053], ["Si", 0.1671, 0.8403, 0.6031], ["Si", 0.9982, 0.0023, 0.6033], ["Si", 0.1664, 0.3376, 0.6021], ["Si", 0.3347, 0.6759, 0.6021], ["Si", 0.3344, 0.1736, 0.6019], ["Si", 0.5018, 0.5054, 0.6043], ["Si", 0.663, 0.8381, 0.6023], ["Si", 0.4998, 0.0077, 0.6022], ["Si", 0.666, 0.3404, 0.6025], ["Si", 0.8338, 0.6768, 0.6026], ["Si", 0.8337, 0.1733, 0.6049], ["C", 0.1664, 0.672, 0.5894], ["C", 0.3331, 0.0056, 0.5888], ["C", 0.1651, 0.1694, 0.5897], ["C", 0.3352, 0.5061, 0.5898], ["C", 0.4997, 0.8406, 0.5889], ["C", 0.5001, 0.3397, 0.5887], ["C", 0.6653, 0.6715, 0.5892], ["C", 0.8326, 0.005, 0.5901], ["C", 0.6683, 0.173, 0.5897], ["C", 0.8359, 0.5071, 0.5909], ["C", 0.0009, 0.8391, 0.5889], ["C", 0.9992, 0.3362, 0.5895], ["Si", 0.1661, 0.6672, 0.5478], ["Si", 0.3332, 0.0007, 0.5473], ["Si", 0.166, 0.1668, 0.5476], ["Si", 0.3338, 0.501, 0.5477], ["Si", 0.4998, 0.8345, 0.5472], ["Si", 0.5001, 0.3346, 0.5473], ["Si", 0.6662, 0.6671, 0.5476], ["Si", 0.8334, 0.0011, 0.5479], ["Si", 0.6673, 0.1678, 0.5477], ["Si", 0.8342, 0.5013, 0.5482], ["Si", 0.0001, 0.8342, 0.5474], ["Si", 0.9994, 0.3337, 0.5479], ["C", 0.1667, 0.5, 0.5339], ["C", 0.3333, 0.8333, 0.5339], ["C", 0.1667, 1.0, 0.5339], ["C", 0.3333, 0.3333, 0.5339], ["C", 0.5, 0.6667, 0.5339], ["C", 0.5, 0.1667, 0.5339], ["C", 0.6667, 0.5, 0.5339], ["C", 0.8333, 0.8333, 0.5339], ["C", 0.6667, 1.0, 0.5339], ["C", 0.8333, 0.3333, 0.5339], ["C", 0.0, 0.6667, 0.5339], ["C", 0.0, 0.1667, 0.5339], ["Si", 0.1667, 0.5, 0.4922], ["Si", 0.3333, 0.8333, 0.4922], ["Si", 0.1667, 1.0, 0.4922], ["Si", 0.3333, 0.3333, 0.4922], ["Si", 0.5, 0.6667, 0.4922], ["Si", 0.5, 0.1667, 0.4922], ["Si", 0.6667, 0.5, 0.4922], ["Si", 0.8333, 0.8333, 0.4922], ["Si", 0.6667, 1.0, 0.4922], ["Si", 0.8333, 0.3333, 0.4922], ["Si", 0.0, 0.6667, 0.4922], ["Si", 0.0, 0.1667, 0.4922], ["C", 0.1667, 0.6667, 0.4783], ["C", 0.3333, 0.0, 0.4783], ["C", 0.1667, 0.1667, 0.4783], ["C", 0.3333, 0.5, 0.4783], ["C", 0.5, 0.8333, 0.4783], ["C", 0.5, 0.3333, 0.4783], ["C", 0.6667, 0.6667, 0.4783], ["C", 0.8333, 0.0, 0.4783], ["C", 0.6667, 0.1667, 0.4783], ["C", 0.8333, 0.5, 0.4783], ["C", 0.0, 0.8333, 0.4783], ["C", 0.0, 0.3333, 0.4783], ["Si", 0.1667, 0.6667, 0.4368], ["Si", 0.3333, 0.0, 0.4368], ["Si", 0.1667, 0.1667, 0.4368], ["Si", 0.3333, 0.5, 0.4368], ["Si", 0.5, 0.8333, 0.4368], ["Si", 0.5, 0.3333, 0.4368], ["Si", 0.6667, 0.6667, 0.4368], ["Si", 0.8333, 0.0, 0.4368], ["Si", 0.6667, 0.1667, 0.4368], ["Si", 0.8333, 0.5, 0.4368], ["Si", 0.0, 0.8333, 0.4368], ["Si", 0.0, 0.3333, 0.4368], ["C", 1.0, 0.5, 0.4231], ["C", 0.1667, 0.8333, 0.4231], ["C", 0.0, 0.0, 0.4231], ["C", 0.1667, 0.3333, 0.4231], ["C", 0.3333, 0.6667, 0.4231], ["C", 0.3333, 0.1667, 0.4231], ["C", 0.5, 0.5, 0.4231], ["C", 0.6667, 0.8333, 0.4231], ["C", 0.5, 1.0, 0.4231], ["C", 0.6667, 0.3333, 0.4231], ["C", 0.8333, 0.6667, 0.4231], ["C", 0.8333, 0.1667, 0.4231], ["Si", 1.0, 0.5, 0.3814], ["Si", 0.1667, 0.8333, 0.3814], ["Si", 0.0, 0.0, 0.3814], ["Si", 0.1667, 0.3333, 0.3814], ["Si", 0.3333, 0.6667, 0.3814], ["Si", 0.3333, 0.1667, 0.3814], ["Si", 0.5, 0.5, 0.3814], ["Si", 0.6667, 0.8333, 0.3814], ["Si", 0.5, 1.0, 0.3814], ["Si", 0.6667, 0.3333, 0.3814], ["Si", 0.8333, 0.6667, 0.3814], ["Si", 0.8333, 0.1667, 0.3814], ["C", 0.1667, 0.6667, 0.3675], ["C", 0.3333, 0.0, 0.3675], ["C", 0.1667, 0.1667, 0.3675], ["C", 0.3333, 0.5, 0.3675], ["C", 0.5, 0.8333, 0.3675], ["C", 0.5, 0.3333, 0.3675], ["C", 0.6667, 0.6667, 0.3675], ["C", 0.8333, 0.0, 0.3675], ["C", 0.6667, 0.1667, 0.3675], ["C", 0.8333, 0.5, 0.3675], ["C", 0.0, 0.8333, 0.3675], ["C", 0.0, 0.3333, 0.3675], ["H", 0.1667, 0.6667, 0.344], ["H", 0.3333, 0.0, 0.344], ["H", 0.1667, 0.1667, 0.344], ["H", 0.3333, 0.5, 0.344], ["H", 0.5, 0.8333, 0.344], ["H", 0.5, 0.3333, 0.344], ["H", 0.6667, 0.6667, 0.344], ["H", 0.8333, 0.0, 0.344], ["H", 0.6667, 0.1667, 0.344], ["H", 0.8333, 0.5, 0.344], ["H", 0.0, 0.8333, 0.344], ["H", 0.0, 0.3333, 0.344], ["Si", 0.9997, 0.4968, 0.0025], ["Si", 0.1689, 0.8328, 0.999], ["Si", 0.9981, 0.9966, 0.999], ["Si", 0.1672, 0.3317, 0.001], ["Si", 0.3298, 0.6571, 0.0006], ["Si", 0.3338, 0.1669, 0.9995], ["Si", 0.5023, 0.4999, 0.9988], ["Si", 0.6643, 0.8325, 0.0005], ["Si", 0.4992, 0.9952, 0.9991], ["Si", 0.6656, 0.3278, 0.9991], ["Si", 0.8314, 0.6644, 0.0016], ["Si", 0.8357, 0.1637, 0.9982], ["C", 0.167, 0.6659, 0.0139], ["C", 0.3338, 0.9988, 0.0128], ["C", 0.1648, 0.1637, 0.0134], ["C", 0.3344, 0.4949, 0.0143], ["C", 0.4965, 0.8282, 0.0136], ["C", 0.5017, 0.3332, 0.0133], ["C", 0.666, 0.6664, 0.0139], ["C", 0.8322, 0.9971, 0.0133], ["C", 0.6673, 0.1625, 0.013], ["C", 0.8316, 0.497, 0.0139], ["C", 0.0011, 0.8313, 0.0132], ["C", 0.0003, 0.3303, 0.0144], ["Si", 0.167, 0.6672, 0.0556], ["Si", 0.3335, 0.9999, 0.0549], ["Si", 0.1662, 0.1662, 0.0552], ["Si", 0.3337, 0.4989, 0.0557], ["Si", 0.4996, 0.8328, 0.0554], ["Si", 0.5003, 0.3334, 0.055], ["Si", 0.6662, 0.6666, 0.0556], ["Si", 0.8331, 0.9997, 0.0551], ["Si", 0.6667, 0.1658, 0.0548], ["Si", 0.8325, 0.4991, 0.0556], ["Si", 0.0005, 0.8334, 0.0552], ["Si", 0.9998, 0.3322, 0.0557], ["C", 0.1667, 0.5, 0.0691], ["C", 0.3333, 0.8333, 0.0691], ["C", 0.1667, 1.0, 0.0691], ["C", 0.3333, 0.3333, 0.0691], ["C", 0.5, 0.6667, 0.0691], ["C", 0.5, 0.1667, 0.0691], ["C", 0.6667, 0.5, 0.0691], ["C", 0.8333, 0.8333, 0.0691], ["C", 0.6667, 1.0, 0.0691], ["C", 0.8333, 0.3333, 0.0691], ["C", 0.0, 0.6667, 0.0691], ["C", 0.0, 0.1667, 0.0691], ["Si", 0.1667, 0.5, 0.1108], ["Si", 0.3333, 0.8333, 0.1108], ["Si", 0.1667, 1.0, 0.1108], ["Si", 0.3333, 0.3333, 0.1108], ["Si", 0.5, 0.6667, 0.1108], ["Si", 0.5, 0.1667, 0.1108], ["Si", 0.6667, 0.5, 0.1108], ["Si", 0.8333, 0.8333, 0.1108], ["Si", 0.6667, 1.0, 0.1108], ["Si", 0.8333, 0.3333, 0.1108], ["Si", 0.0, 0.6667, 0.1108], ["Si", 0.0, 0.1667, 0.1108], ["C", 0.1667, 0.6667, 0.1247], ["C", 0.3333, 0.0, 0.1247], ["C", 0.1667, 0.1667, 0.1247], ["C", 0.3333, 0.5, 0.1247], ["C", 0.5, 0.8333, 0.1247], ["C", 0.5, 0.3333, 0.1247], ["C", 0.6667, 0.6667, 0.1247], ["C", 0.8333, 0.0, 0.1247], ["C", 0.6667, 0.1667, 0.1247], ["C", 0.8333, 0.5, 0.1247], ["C", 0.0, 0.8333, 0.1247], ["C", 0.0, 0.3333, 0.1247], ["Si", 0.1667, 0.6667, 0.1662], ["Si", 0.3333, 0.0, 0.1662], ["Si", 0.1667, 0.1667, 0.1662], ["Si", 0.3333, 0.5, 0.1662], ["Si", 0.5, 0.8333, 0.1662], ["Si", 0.5, 0.3333, 0.1662], ["Si", 0.6667, 0.6667, 0.1662], ["Si", 0.8333, 0.0, 0.1662], ["Si", 0.6667, 0.1667, 0.1662], ["Si", 0.8333, 0.5, 0.1662], ["Si", 0.0, 0.8333, 0.1662], ["Si", 0.0, 0.3333, 0.1662], ["C", 1.0, 0.5, 0.1799], ["C", 0.1667, 0.8333, 0.1799], ["C", 0.0, 0.0, 0.1799], ["C", 0.1667, 0.3333, 0.1799], ["C", 0.3333, 0.6667, 0.1799], ["C", 0.3333, 0.1667, 0.1799], ["C", 0.5, 0.5, 0.1799], ["C", 0.6667, 0.8333, 0.1799], ["C", 0.5, 1.0, 0.1799], ["C", 0.6667, 0.3333, 0.1799], ["C", 0.8333, 0.6667, 0.1799], ["C", 0.8333, 0.1667, 0.1799], ["Si", 1.0, 0.5, 0.2216], ["Si", 0.1667, 0.8333, 0.2216], ["Si", 0.0, 0.0, 0.2216], ["Si", 0.1667, 0.3333, 0.2216], ["Si", 0.3333, 0.6667, 0.2216], ["Si", 0.3333, 0.1667, 0.2216], ["Si", 0.5, 0.5, 0.2216], ["Si", 0.6667, 0.8333, 0.2216], ["Si", 0.5, 1.0, 0.2216], ["Si", 0.6667, 0.3333, 0.2216], ["Si", 0.8333, 0.6667, 0.2216], ["Si", 0.8333, 0.1667, 0.2216], ["C", 0.1667, 0.6667, 0.2355], ["C", 0.3333, 0.0, 0.2355], ["C", 0.1667, 0.1667, 0.2355], ["C", 0.3333, 0.5, 0.2355], ["C", 0.5, 0.8333, 0.2355], ["C", 0.5, 0.3333, 0.2355], ["C", 0.6667, 0.6667, 0.2355], ["C", 0.8333, 0.0, 0.2355], ["C", 0.6667, 0.1667, 0.2355], ["C", 0.8333, 0.5, 0.2355], ["C", 0.0, 0.8333, 0.2355], ["C", 0.0, 0.3333, 0.2355], ["H", 0.1667, 0.6667, 0.259], ["H", 0.3333, 0.0, 0.259], ["H", 0.1667, 0.1667, 0.259], ["H", 0.3333, 0.5, 0.259], ["H", 0.5, 0.8333, 0.259], ["H", 0.5, 0.3333, 0.259], ["H", 0.6667, 0.6667, 0.259], ["H", 0.8333, 0.0, 0.259], ["H", 0.6667, 0.1667, 0.259], ["H", 0.8333, 0.5, 0.259], ["H", 0.0, 0.8333, 0.259], ["H", 0.0, 0.3333, 0.259], ["N", 0.6662, 0.2991, 0.8449], ["O", 0.9706, 0.0904, 0.7507], ["O", 0.9987, 0.4911, 0.9662], ["O", 0.6605, 0.8263, 0.963], ["Mg", 0.664, 0.4607, 0.7593], ["Al", 0.3383, 0.4773, 0.9411], ["Al", 0.2171, 0.8736, 0.9242], ["Al", 0.6632, 0.5128, 0.6671], ["O", 0.5091, 0.4941, 0.7762], ["O", 0.1712, 0.3452, 0.6385], ["N", 0.8222, 0.9769, 0.6879], ["Mg", 0.9343, 0.7457, 0.8282], ["Mg", 0.178, 0.0485, 0.6676], ["O", 0.5154, 0.3541, 0.6857], ["O", 0.992, 0.1021, 0.905], ["Mg", 0.2354, 0.9692, 0.8518], ["Mg", 0.592, 0.708, 0.7658], ["Al", 0.6295, 0.4345, 0.8647], ["O", 0.2192, 0.5332, 0.8563], ["N", 0.5415, 0.3123, 0.8975], ["Mg", 0.5305, 0.8222, 0.8178], ["O", 0.4537, 0.7565, 0.7514], ["O", 0.6795, 0.6786, 0.6833], ["N", 0.9695, 0.1931, 0.8467], ["O", 0.2387, 0.0362, 0.911], ["Mg", 0.4911, 0.6894, 0.6749], ["O", 0.6549, 0.8387, 0.6387], ["O", 0.9965, 0.9962, 0.9632], ["N", 0.7089, 0.7947, 0.8078], ["Mg", 0.4524, 0.7973, 0.9415], ["Al", 0.6021, 0.1928, 0.8809], ["O", 0.3387, 0.8231, 0.91], ["N", 0.3428, 0.9473, 0.7484], ["O", 0.6092, 0.0254, 0.8164], ["O", 0.0302, 0.8521, 0.7912], ["O", 0.8254, 0.2663, 0.7819], ["Mg", 0.8131, 0.1207, 0.8125], ["O", 0.9903, 0.9943, 0.6403], ["O", 0.5096, 0.5063, 0.6407], ["Mg", 0.8293, 0.3504, 0.6704], ["O", 0.166, 0.8484, 0.6393], ["Mg", 0.347, 0.2647, 0.8272], ["Al", 0.7526, 0.2354, 0.744], ["N", 0.681, 0.1018, 0.9004], ["N", 0.1552, 0.2083, 0.6941], ["O", 0.8316, 0.6047, 0.7385], ["Mg", 0.1428, 0.3835, 0.7143], ["Mg", 0.9783, 0.6409, 0.9475], ["O", 0.7612, 0.7721, 0.9147], ["O", 0.1416, 0.7381, 0.6951], ["N", 0.3513, 0.0527, 0.6893], ["O", 0.6356, 0.1886, 0.6844], ["O", 0.6756, 0.0441, 0.7369], ["Mg", 0.0038, 0.6725, 0.6596], ["O", 0.8297, 0.533, 0.6816], ["Mg", 0.8422, 0.9876, 0.936], ["Mg", 0.0192, 0.4077, 0.7657], ["Al", 0.3111, 0.3768, 0.7722], ["O", 0.1622, 0.8215, 0.9623], ["N", 0.5118, 0.514, 0.9602], ["O", 0.1662, 0.3447, 0.9632], ["O", 0.6512, 0.3378, 0.6387], ["Mg", 0.9044, 0.7517, 0.8917], ["Al", 0.0358, 0.0876, 0.8678], ["O", 0.3319, 0.176, 0.9641], ["Mg", 0.5048, 0.3318, 0.9426], ["O", 0.0668, 0.9255, 0.7203], ["Mg", 0.824, 0.3959, 0.8142], ["Al", 0.8118, 0.9992, 0.7271], ["Al", 0.1805, 0.6349, 0.8293], ["O", 0.133, 0.7648, 0.8382], ["Al", 0.1893, 0.5131, 0.6538], ["O", 0.335, 0.6816, 0.6389], ["N", 0.0191, 0.502, 0.6428], ["O", 0.3761, 0.5991, 0.9119], ["Al", 0.2228, 0.9065, 0.7159], ["Mg", 0.3347, 0.3552, 0.6705], ["N", 0.2226, 0.4605, 0.755], ["Mg", 0.9511, 0.6702, 0.7716], ["Mg", 0.231, 0.8779, 0.7893], ["O", 0.8329, 0.1763, 0.6415], ["N", 0.922, 0.3518, 0.7213], ["O", 0.2374, 0.3423, 0.8092], ["Mg", 0.6655, 0.1509, 0.9433], ["O", 0.7948, 0.5497, 0.7993], ["O", 0.4409, 0.0394, 0.8625], ["N", 0.3711, 0.1021, 0.8061], ["Al", 0.1146, 0.364, 0.8322], ["Al", 0.4864, 0.9102, 0.7312], ["O", 0.3046, 0.3203, 0.9183], ["O", 0.3244, 0.6339, 0.9651], ["Mg", 0.1887, 0.5978, 0.8998], ["Al", 0.0024, 0.3436, 0.9482], ["Al", 0.2773, 0.6463, 0.7649], ["O", 0.484, 0.8593, 0.6927], ["O", 0.0405, 0.4669, 0.8145], ["Al", 0.5131, 0.2141, 0.7086], ["O", 0.3413, 0.1797, 0.6383], ["Al", 0.5273, 0.1222, 0.8268], ["Al", 0.4049, 0.1335, 0.7652], ["O", 0.3203, 0.721, 0.8031], ["O", 0.0285, 0.4027, 0.9119], ["Mg", 0.3283, 0.8567, 0.6666], ["O", 0.538, 0.7761, 0.8601], ["Mg", 0.4165, 0.5718, 0.871], ["N", 0.5829, 0.2553, 0.7463], ["N", 0.8509, 0.1708, 0.9605], ["Mg", 0.734, 0.8058, 0.8548], ["O", 0.4906, 0.4563, 0.8467], ["O", 0.2916, 0.5181, 0.6844], ["O", 0.0527, 0.7208, 0.9095], ["Mg", 0.8988, 0.2199, 0.8895], ["Al", 0.493, 0.1718, 0.6576], ["Mg", 0.8927, 0.9102, 0.7783], ["O", 0.8346, 0.6989, 0.639], ["Al", 0.797, 0.8403, 0.6601], ["Mg", 0.8374, 0.7563, 0.7153], ["O", 0.822, 0.6604, 0.9648], ["Al", 0.6801, 0.6796, 0.9473], ["Mg", 0.6293, 0.5738, 0.8135], ["O", 0.5014, 0.9826, 0.9631], ["Mg", 0.5083, 0.9145, 0.8825], ["Mg", 0.1562, 0.138, 0.9389], ["Mg", 0.9661, 0.5615, 0.7167], ["O", 0.2311, 0.1563, 0.8618], ["Mg", 0.9831, 0.1531, 0.6666], ["Al", 0.1234, 0.1127, 0.7292], ["O", 0.4951, 0.016, 0.6387], ["O", 0.7707, 0.6201, 0.8603], ["O", 0.7595, 0.8296, 0.744], ["O", 0.96, 0.9003, 0.8593], ["O", 0.106, 0.6384, 0.7612], ["O", 0.659, 0.3167, 0.963], ["Al", 0.3411, 0.2126, 0.8948], ["O", 0.2829, 0.2068, 0.7546], ["Mg", 0.6605, 0.0193, 0.6705]]}, "structure_after_r2scan": {"lattice_angstrom": [[9.228, 5.328, 0.0], [-9.228, 5.328, 0.0], [0.0, 0.0, 45.446]], "sites_fractional": [["Si", 0.0033, 0.5003, 0.6054], ["Si", 0.1671, 0.8381, 0.6031], ["Si", 0.9982, 0.9997, 0.6033], ["Si", 0.1662, 0.3348, 0.6021], ["Si", 0.3345, 0.6732, 0.6021], ["Si", 0.3345, 0.1711, 0.602], ["Si", 0.5014, 0.5026, 0.604], ["Si", 0.6632, 0.8355, 0.6023], ["Si", 0.5, 0.0053, 0.6022], ["Si", 0.6662, 0.3383, 0.6026], ["Si", 0.8337, 0.6741, 0.6026], ["Si", 0.8337, 0.1703, 0.605], ["C", 0.1665, 0.6699, 0.5895], ["C", 0.3333, 0.0035, 0.5888], ["C", 0.1655, 0.1674, 0.5896], ["C", 0.3348, 0.5038, 0.5897], ["C", 0.4998, 0.8382, 0.589], ["C", 0.5002, 0.3372, 0.5886], ["C", 0.6654, 0.6692, 0.5892], ["C", 0.8325, 0.0025, 0.59], ["C", 0.6683, 0.1712, 0.5897], ["C", 0.8358, 0.5048, 0.5908], ["C", 0.0008, 0.8366, 0.5888], ["C", 0.9992, 0.3338, 0.5894], ["Si", 0.1661, 0.6669, 0.5479], ["Si", 0.3332, 0.0003, 0.5475], ["Si", 0.166, 0.1663, 0.5477], ["Si", 0.3338, 0.5007, 0.5478], ["Si", 0.4998, 0.8341, 0.5474], ["Si", 0.5001, 0.3342, 0.5475], ["Si", 0.6662, 0.6667, 0.5477], ["Si", 0.8334, 0.0007, 0.548], ["Si", 0.6673, 0.1675, 0.5479], ["Si", 0.8342, 0.5009, 0.5483], ["Si", 0.0001, 0.8338, 0.5475], ["Si", 0.9993, 0.3332, 0.548], ["C", 0.1667, 0.5, 0.5339], ["C", 0.3333, 0.8333, 0.5339], ["C", 0.1667, 1.0, 0.5339], ["C", 0.3333, 0.3333, 0.5339], ["C", 0.5, 0.6667, 0.5339], ["C", 0.5, 0.1667, 0.5339], ["C", 0.6667, 0.5, 0.5339], ["C", 0.8333, 0.8333, 0.5339], ["C", 0.6667, 1.0, 0.5339], ["C", 0.8333, 0.3333, 0.5339], ["C", 0.0, 0.6667, 0.5339], ["C", 0.0, 0.1667, 0.5339], ["Si", 0.1667, 0.5, 0.4922], ["Si", 0.3333, 0.8333, 0.4922], ["Si", 0.1667, 1.0, 0.4922], ["Si", 0.3333, 0.3333, 0.4922], ["Si", 0.5, 0.6667, 0.4922], ["Si", 0.5, 0.1667, 0.4922], ["Si", 0.6667, 0.5, 0.4922], ["Si", 0.8333, 0.8333, 0.4922], ["Si", 0.6667, 1.0, 0.4922], ["Si", 0.8333, 0.3333, 0.4922], ["Si", 0.0, 0.6667, 0.4922], ["Si", 0.0, 0.1667, 0.4922], ["C", 0.1667, 0.6667, 0.4783], ["C", 0.3333, 0.0, 0.4783], ["C", 0.1667, 0.1667, 0.4783], ["C", 0.3333, 0.5, 0.4783], ["C", 0.5, 0.8333, 0.4783], ["C", 0.5, 0.3333, 0.4783], ["C", 0.6667, 0.6667, 0.4783], ["C", 0.8333, 0.0, 0.4783], ["C", 0.6667, 0.1667, 0.4783], ["C", 0.8333, 0.5, 0.4783], ["C", 0.0, 0.8333, 0.4783], ["C", 0.0, 0.3333, 0.4783], ["Si", 0.1667, 0.6667, 0.4368], ["Si", 0.3333, 0.0, 0.4368], ["Si", 0.1667, 0.1667, 0.4368], ["Si", 0.3333, 0.5, 0.4368], ["Si", 0.5, 0.8333, 0.4368], ["Si", 0.5, 0.3333, 0.4368], ["Si", 0.6667, 0.6667, 0.4368], ["Si", 0.8333, 0.0, 0.4368], ["Si", 0.6667, 0.1667, 0.4368], ["Si", 0.8333, 0.5, 0.4368], ["Si", 0.0, 0.8333, 0.4368], ["Si", 0.0, 0.3333, 0.4368], ["C", 1.0, 0.5, 0.4231], ["C", 0.1667, 0.8333, 0.4231], ["C", 0.0, 0.0, 0.4231], ["C", 0.1667, 0.3333, 0.4231], ["C", 0.3333, 0.6667, 0.4231], ["C", 0.3333, 0.1667, 0.4231], ["C", 0.5, 0.5, 0.4231], ["C", 0.6667, 0.8333, 0.4231], ["C", 0.5, 1.0, 0.4231], ["C", 0.6667, 0.3333, 0.4231], ["C", 0.8333, 0.6667, 0.4231], ["C", 0.8333, 0.1667, 0.4231], ["Si", 1.0, 0.5, 0.3814], ["Si", 0.1667, 0.8333, 0.3814], ["Si", 0.0, 0.0, 0.3814], ["Si", 0.1667, 0.3333, 0.3814], ["Si", 0.3333, 0.6667, 0.3814], ["Si", 0.3333, 0.1667, 0.3814], ["Si", 0.5, 0.5, 0.3814], ["Si", 0.6667, 0.8333, 0.3814], ["Si", 0.5, 1.0, 0.3814], ["Si", 0.6667, 0.3333, 0.3814], ["Si", 0.8333, 0.6667, 0.3814], ["Si", 0.8333, 0.1667, 0.3814], ["C", 0.1667, 0.6667, 0.3675], ["C", 0.3333, 0.0, 0.3675], ["C", 0.1667, 0.1667, 0.3675], ["C", 0.3333, 0.5, 0.3675], ["C", 0.5, 0.8333, 0.3675], ["C", 0.5, 0.3333, 0.3675], ["C", 0.6667, 0.6667, 0.3675], ["C", 0.8333, 0.0, 0.3675], ["C", 0.6667, 0.1667, 0.3675], ["C", 0.8333, 0.5, 0.3675], ["C", 0.0, 0.8333, 0.3675], ["C", 0.0, 0.3333, 0.3675], ["H", 0.1667, 0.6667, 0.344], ["H", 0.3333, 0.0, 0.344], ["H", 0.1667, 0.1667, 0.344], ["H", 0.3333, 0.5, 0.344], ["H", 0.5, 0.8333, 0.344], ["H", 0.5, 0.3333, 0.344], ["H", 0.6667, 0.6667, 0.344], ["H", 0.8333, 0.0, 0.344], ["H", 0.6667, 0.1667, 0.344], ["H", 0.8333, 0.5, 0.344], ["H", 0.0, 0.8333, 0.344], ["H", 0.0, 0.3333, 0.344], ["Si", 0.9995, 0.4957, 0.0023], ["Si", 0.1684, 0.8315, 0.9991], ["Si", 0.9977, 0.9954, 0.999], ["Si", 0.167, 0.3312, 0.0009], ["Si", 0.3295, 0.6564, 0.0004], ["Si", 0.3328, 0.1654, 0.9997], ["Si", 0.5017, 0.4982, 0.9988], ["Si", 0.6643, 0.8317, 0.0006], ["Si", 0.4987, 0.9945, 0.9992], ["Si", 0.665, 0.3265, 0.9991], ["Si", 0.831, 0.6634, 0.0017], ["Si", 0.8355, 0.1628, 0.9981], ["C", 0.1666, 0.6647, 0.0138], ["C", 0.3333, 0.9978, 0.0129], ["C", 0.1643, 0.1631, 0.0134], ["C", 0.3341, 0.4943, 0.0142], ["C", 0.4964, 0.8276, 0.0136], ["C", 0.5012, 0.3318, 0.0134], ["C", 0.6656, 0.6654, 0.014], ["C", 0.8321, 0.9963, 0.0134], ["C", 0.667, 0.1617, 0.0131], ["C", 0.8315, 0.496, 0.0138], ["C", 0.0008, 0.8304, 0.0133], ["C", 0.0003, 0.3298, 0.0143], ["Si", 0.167, 0.6669, 0.0554], ["Si", 0.3334, 0.9996, 0.0549], ["Si", 0.166, 0.1661, 0.0551], ["Si", 0.3337, 0.4986, 0.0555], ["Si", 0.4994, 0.8325, 0.0552], ["Si", 0.5002, 0.3332, 0.055], ["Si", 0.6661, 0.6664, 0.0555], ["Si", 0.833, 0.9995, 0.055], ["Si", 0.6667, 0.1656, 0.0548], ["Si", 0.8325, 0.4989, 0.0555], ["Si", 0.0005, 0.8332, 0.0551], ["Si", 0.9998, 0.3321, 0.0556], ["C", 0.1667, 0.5, 0.0691], ["C", 0.3333, 0.8333, 0.0691], ["C", 0.1667, 1.0, 0.0691], ["C", 0.3333, 0.3333, 0.0691], ["C", 0.5, 0.6667, 0.0691], ["C", 0.5, 0.1667, 0.0691], ["C", 0.6667, 0.5, 0.0691], ["C", 0.8333, 0.8333, 0.0691], ["C", 0.6667, 1.0, 0.0691], ["C", 0.8333, 0.3333, 0.0691], ["C", 0.0, 0.6667, 0.0691], ["C", 0.0, 0.1667, 0.0691], ["Si", 0.1667, 0.5, 0.1108], ["Si", 0.3333, 0.8333, 0.1108], ["Si", 0.1667, 1.0, 0.1108], ["Si", 0.3333, 0.3333, 0.1108], ["Si", 0.5, 0.6667, 0.1108], ["Si", 0.5, 0.1667, 0.1108], ["Si", 0.6667, 0.5, 0.1108], ["Si", 0.8333, 0.8333, 0.1108], ["Si", 0.6667, 1.0, 0.1108], ["Si", 0.8333, 0.3333, 0.1108], ["Si", 0.0, 0.6667, 0.1108], ["Si", 0.0, 0.1667, 0.1108], ["C", 0.1667, 0.6667, 0.1247], ["C", 0.3333, 0.0, 0.1247], ["C", 0.1667, 0.1667, 0.1247], ["C", 0.3333, 0.5, 0.1247], ["C", 0.5, 0.8333, 0.1247], ["C", 0.5, 0.3333, 0.1247], ["C", 0.6667, 0.6667, 0.1247], ["C", 0.8333, 0.0, 0.1247], ["C", 0.6667, 0.1667, 0.1247], ["C", 0.8333, 0.5, 0.1247], ["C", 0.0, 0.8333, 0.1247], ["C", 0.0, 0.3333, 0.1247], ["Si", 0.1667, 0.6667, 0.1662], ["Si", 0.3333, 0.0, 0.1662], ["Si", 0.1667, 0.1667, 0.1662], ["Si", 0.3333, 0.5, 0.1662], ["Si", 0.5, 0.8333, 0.1662], ["Si", 0.5, 0.3333, 0.1662], ["Si", 0.6667, 0.6667, 0.1662], ["Si", 0.8333, 0.0, 0.1662], ["Si", 0.6667, 0.1667, 0.1662], ["Si", 0.8333, 0.5, 0.1662], ["Si", 0.0, 0.8333, 0.1662], ["Si", 0.0, 0.3333, 0.1662], ["C", 1.0, 0.5, 0.1799], ["C", 0.1667, 0.8333, 0.1799], ["C", 0.0, 0.0, 0.1799], ["C", 0.1667, 0.3333, 0.1799], ["C", 0.3333, 0.6667, 0.1799], ["C", 0.3333, 0.1667, 0.1799], ["C", 0.5, 0.5, 0.1799], ["C", 0.6667, 0.8333, 0.1799], ["C", 0.5, 1.0, 0.1799], ["C", 0.6667, 0.3333, 0.1799], ["C", 0.8333, 0.6667, 0.1799], ["C", 0.8333, 0.1667, 0.1799], ["Si", 1.0, 0.5, 0.2216], ["Si", 0.1667, 0.8333, 0.2216], ["Si", 0.0, 0.0, 0.2216], ["Si", 0.1667, 0.3333, 0.2216], ["Si", 0.3333, 0.6667, 0.2216], ["Si", 0.3333, 0.1667, 0.2216], ["Si", 0.5, 0.5, 0.2216], ["Si", 0.6667, 0.8333, 0.2216], ["Si", 0.5, 1.0, 0.2216], ["Si", 0.6667, 0.3333, 0.2216], ["Si", 0.8333, 0.6667, 0.2216], ["Si", 0.8333, 0.1667, 0.2216], ["C", 0.1667, 0.6667, 0.2355], ["C", 0.3333, 0.0, 0.2355], ["C", 0.1667, 0.1667, 0.2355], ["C", 0.3333, 0.5, 0.2355], ["C", 0.5, 0.8333, 0.2355], ["C", 0.5, 0.3333, 0.2355], ["C", 0.6667, 0.6667, 0.2355], ["C", 0.8333, 0.0, 0.2355], ["C", 0.6667, 0.1667, 0.2355], ["C", 0.8333, 0.5, 0.2355], ["C", 0.0, 0.8333, 0.2355], ["C", 0.0, 0.3333, 0.2355], ["H", 0.1667, 0.6667, 0.259], ["H", 0.3333, 0.0, 0.259], ["H", 0.1667, 0.1667, 0.259], ["H", 0.3333, 0.5, 0.259], ["H", 0.5, 0.8333, 0.259], ["H", 0.5, 0.3333, 0.259], ["H", 0.6667, 0.6667, 0.259], ["H", 0.8333, 0.0, 0.259], ["H", 0.6667, 0.1667, 0.259], ["H", 0.8333, 0.5, 0.259], ["H", 0.0, 0.8333, 0.259], ["H", 0.0, 0.3333, 0.259], ["N", 0.6663, 0.2861, 0.8451], ["O", 0.971, 0.0753, 0.7506], ["O", 0.998, 0.4888, 0.9658], ["O", 0.6601, 0.8239, 0.9632], ["Mg", 0.6656, 0.4453, 0.7602], ["Al", 0.3384, 0.4732, 0.9409], ["Al", 0.2155, 0.8665, 0.9242], ["Al", 0.6624, 0.5042, 0.6664], ["O", 0.51, 0.4791, 0.7765], ["O", 0.1713, 0.341, 0.6385], ["N", 0.8219, 0.9689, 0.6875], ["Mg", 0.9372, 0.7302, 0.8293], ["Mg", 0.1781, 0.0396, 0.6672], ["O", 0.5151, 0.3452, 0.6854], ["O", 0.9932, 0.0933, 0.9046], ["Mg", 0.2406, 0.9598, 0.8499], ["Mg", 0.5952, 0.6941, 0.7652], ["Al", 0.6301, 0.4218, 0.8647], ["O", 0.2207, 0.5193, 0.8555], ["N", 0.541, 0.2998, 0.8976], ["Mg", 0.5297, 0.81, 0.8165], ["O", 0.4564, 0.7443, 0.7514], ["O", 0.6762, 0.6686, 0.683], ["N", 0.9686, 0.1799, 0.8459], ["O", 0.2393, 0.0303, 0.9118], ["Mg", 0.4901, 0.6809, 0.6742], ["O", 0.6547, 0.8332, 0.6386], ["O", 0.9951, 0.9938, 0.9632], ["N", 0.7095, 0.783, 0.8067], ["Mg", 0.4555, 0.7982, 0.9421], ["Al", 0.6011, 0.179, 0.881], ["O", 0.3365, 0.8148, 0.9103], ["N", 0.3456, 0.9354, 0.7479], ["O", 0.6122, 0.0135, 0.816], ["O", 0.0337, 0.8349, 0.792], ["O", 0.8267, 0.2536, 0.7811], ["Mg", 0.8152, 0.1034, 0.8107], ["O", 0.9907, 0.99, 0.64], ["O", 0.5085, 0.5009, 0.6405], ["Mg", 0.8319, 0.3452, 0.6713], ["O", 0.1664, 0.8452, 0.6393], ["Mg", 0.3493, 0.253, 0.8269], ["Al", 0.7541, 0.2223, 0.7431], ["N", 0.6807, 0.088, 0.9009], ["N", 0.156, 0.1985, 0.6939], ["O", 0.8329, 0.5882, 0.7396], ["Mg", 0.1449, 0.3724, 0.7138], ["Mg", 0.9764, 0.6389, 0.9479], ["O", 0.7586, 0.7668, 0.9149], ["O", 0.1459, 0.7299, 0.6947], ["N", 0.3523, 0.045, 0.6891], ["O", 0.637, 0.183, 0.6843], ["O", 0.6781, 0.0304, 0.7369], ["Mg", 0.0056, 0.6688, 0.6599], ["O", 0.831, 0.5311, 0.6823], ["Mg", 0.8404, 0.9845, 0.9358], ["Mg", 0.0207, 0.3924, 0.765], ["Al", 0.3121, 0.3623, 0.7718], ["O", 0.1608, 0.8184, 0.9625], ["N", 0.5106, 0.5107, 0.9602], ["O", 0.1663, 0.3439, 0.963], ["O", 0.652, 0.3371, 0.639], ["Mg", 0.9015, 0.7463, 0.8919], ["Al", 0.0368, 0.0772, 0.8674], ["O", 0.3303, 0.1749, 0.9644], ["Mg", 0.5025, 0.3266, 0.9425], ["O", 0.0687, 0.9139, 0.7202], ["Mg", 0.8252, 0.3795, 0.8144], ["Al", 0.8128, 0.9835, 0.7268], ["Al", 0.1812, 0.6214, 0.8291], ["O", 0.1341, 0.7494, 0.8398], ["Al", 0.1885, 0.5077, 0.6539], ["O", 0.3341, 0.6767, 0.6389], ["N", 0.0192, 0.4983, 0.6429], ["O", 0.3764, 0.5928, 0.9113], ["Al", 0.2258, 0.8978, 0.7155], ["Mg", 0.3338, 0.3467, 0.6697], ["N", 0.2253, 0.4472, 0.7545], ["Mg", 0.9528, 0.6523, 0.7725], ["Mg", 0.2359, 0.8632, 0.7883], ["O", 0.8327, 0.1706, 0.6414], ["N", 0.9237, 0.3403, 0.7204], ["O", 0.2374, 0.3272, 0.8088], ["Mg", 0.6655, 0.1488, 0.9431], ["O", 0.7956, 0.5344, 0.8001], ["O", 0.4423, 0.0258, 0.8621], ["N", 0.3722, 0.0882, 0.8061], ["Al", 0.115, 0.3503, 0.8315], ["Al", 0.4886, 0.8978, 0.7311], ["O", 0.3057, 0.3148, 0.9179], ["O", 0.3253, 0.6335, 0.9649], ["Mg", 0.1894, 0.5902, 0.8994], ["Al", 0.0012, 0.3409, 0.9479], ["Al", 0.2785, 0.6323, 0.764], ["O", 0.4848, 0.8509, 0.6924], ["O", 0.0421, 0.4548, 0.8139], ["Al", 0.5129, 0.2054, 0.7087], ["O", 0.3422, 0.1762, 0.6384], ["Al", 0.5302, 0.1097, 0.8267], ["Al", 0.406, 0.12, 0.765], ["O", 0.3173, 0.7111, 0.8023], ["O", 0.0265, 0.3954, 0.9114], ["Mg", 0.3307, 0.8516, 0.666], ["O", 0.5372, 0.7642, 0.859], ["Mg", 0.4177, 0.5603, 0.8707], ["N", 0.584, 0.2413, 0.7462], ["N", 0.8509, 0.1691, 0.9605], ["Mg", 0.7352, 0.7995, 0.853], ["O", 0.4915, 0.4439, 0.8466], ["O", 0.2911, 0.5102, 0.6842], ["O", 0.05, 0.7157, 0.9098], ["Mg", 0.8992, 0.2102, 0.8887], ["Al", 0.494, 0.1684, 0.6578], ["Mg", 0.8964, 0.8927, 0.7774], ["O", 0.8334, 0.693, 0.6391], ["Al", 0.7953, 0.8321, 0.6601], ["Mg", 0.8338, 0.7313, 0.7145], ["O", 0.8206, 0.6586, 0.965], ["Al", 0.6784, 0.6764, 0.9475], ["Mg", 0.6316, 0.5627, 0.8137], ["O", 0.5014, 0.9819, 0.9632], ["Mg", 0.5067, 0.9002, 0.8823], ["Mg", 0.1554, 0.1322, 0.9387], ["Mg", 0.9741, 0.5537, 0.7174], ["O", 0.2319, 0.1445, 0.8615], ["Mg", 0.9827, 0.1444, 0.6666], ["Al", 0.1243, 0.101, 0.7288], ["O", 0.4962, 0.0129, 0.6386], ["O", 0.77, 0.6093, 0.8605], ["O", 0.7624, 0.8129, 0.743], ["O", 0.9585, 0.8898, 0.8588], ["O", 0.107, 0.6234, 0.7597], ["O", 0.6583, 0.3147, 0.9631], ["Al", 0.3406, 0.2036, 0.8947], ["O", 0.2839, 0.1924, 0.7544], ["Mg", 0.6614, 0.013, 0.6701]]}, "definitions": "The barrier for holes is the channel's valence edge less the insulator's, and that for electrons is the insulator's conduction edge less the channel's. By our own rule, the glass's valence edge passes over one filled level for every 20 anions, which in oxides usually puts it 0.2 to 0.7 eV under the highest, and with nitrogen can put it further. Its conduction edge passes over up to as many empty levels that are spread over fewer than ten atoms.", "run_times": ["r²SCAN and HSE06 on the channel's crystal (8 atoms): 8 s on 16 vCPUs (Intel Xeon).", "melt, quench and vibrations of the glass with PET-MAD, 6 runs (136 atoms): 2,741 to 2,899 s each on 4 vCPUs (AMD EPYC).", "r²SCAN relaxation of the glass in the DFT code, 6 runs (136 atoms): 230 to 442 s each on 16 vCPUs (Intel Xeon).", "levels of the glass in the DFT code, once with HSE06 and twice with dielectric-dependent PBE0, 6 runs (136 atoms): 457 to 921 s each on 16 vCPUs (Intel Xeon).", "melt and quench of the insulator on the channel with PET-MAD, 10 runs (304 atoms): 1,150 to 2,002 s each on 16 vCPUs (AMD EPYC).", "r²SCAN relaxation of the stack in the DFT code, 10 runs (400 atoms): 253 to 696 s each on 16 vCPUs (Intel Xeon)."]}